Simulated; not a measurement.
{"material": "amorphous As₄₀Ge₂₀Te₄₀", "nominal_atomic_percent": {"As": 40.0, "Ge": 20.0, "Te": 40.0}, "how_its_cells_were_made": "A learned potential (a NEP) cooled 6 melts of about 100 atoms (starting temperature 1200 K) at 0.7 K/ps, under 0.3 GPa, and another, PET-MAD, annealed them. VASP, in r²SCAN+rVV10 without spin, then relaxed each glass's atoms and volume at 0 K. The melts were cooled under a load, which was chosen to bring six trial glasses near their measured densities. So fast a quench leaves more disorder than a real glass has, and the composition may really crystallise or unmix.", "cell": "Number 3 of 6. One cell's values scatter about the glass's.", "atoms_in_the_cell": {"As": 40, "Ge": 20, "Te": 40}, "structure": {"method": "A learned potential's quench, last relaxed in r²SCAN+rVV10 by our DFT code.", "cubic_cell_side_angstrom": 14.567, "positions_angstrom": {"As": [[9.84, 9.14, 4.53], [6.83, 13.83, 8.16], [1.09, 13.32, 11.19], [6.54, 1.01, 2.72], [2.4, 7.33, 5.84], [2.5, 0.56, 2.23], [13.72, 8.08, 3.44], [0.48, 1.86, 6.75], [0.23, 12.62, 2.88], [0.63, 9.06, 5.24], [0.05, 12.63, 0.37], [12.05, 0.2, 11.76], [6.79, 3.28, 3.7], [1.44, 0.1, 14.51], [3.66, 4.08, 3.21], [8.54, 12.31, 5.23], [1.58, 2.76, 2.92], [2.28, 2.87, 5.34], [7.72, 5.84, 5.85], [13.91, 11.66, 12.07], [13.96, 12.83, 7.29], [0.44, 2.76, 11.06], [11.24, 13.59, 9.68], [5.11, 11.02, 6.61], [13.38, 0.09, 2.76], [12.17, 7.08, 5.16], [12.79, 11.26, 3.56], [6.33, 13.05, 5.86], [0.39, 14.3, 5.5], [0.14, 5.89, 2.9], [14.44, 7.39, 11.28], [9.66, 8.9, 6.97], [9.64, 11.36, 7.28], [4.52, 3.93, 0.86], [14.13, 0.51, 10.48], [6.03, 9.26, 5.17], [10.49, 1.89, 0.49], [12.92, 0.24, 8.3], [12.5, 13.93, 0.5], [7.8, 10.4, 3.92]], "Ge": [[7.34, 3.8, 9.87], [11.08, 2.34, 10.91], [3.11, 10.18, 12.55], [11.92, 10.24, 13.69], [7.34, 8.07, 6.87], [14.41, 6.8, 13.69], [0.84, 9.72, 11.53], [8.09, 1.17, 0.76], [13.87, 5.28, 5.16], [8.91, 1.84, 9.77], [4.6, 1.42, 1.26], [2.96, 7.28, 0.1], [1.25, 12.46, 8.91], [2.72, 13.71, 5.79], [2.47, 6.24, 3.58], [7.24, 1.82, 13.07], [4.35, 5.86, 8.0], [7.88, 11.47, 13.92], [10.91, 7.97, 13.42], [5.52, 12.34, 13.3]], "Te": [[7.68, 11.46, 9.0], [8.18, 14.56, 11.45], [7.7, 9.2, 0.71], [8.92, 0.65, 7.41], [5.88, 7.86, 8.99], [4.41, 7.93, 12.6], [5.8, 3.83, 11.99], [13.98, 1.76, 14.21], [13.27, 8.61, 6.98], [2.58, 2.79, 9.49], [8.34, 7.38, 13.3], [4.57, 11.63, 10.95], [1.73, 5.02, 14.16], [8.82, 6.88, 3.7], [4.26, 1.13, 5.19], [11.24, 11.51, 1.41], [3.58, 11.4, 0.27], [4.88, 0.4, 13.37], [5.9, 3.61, 7.77], [4.19, 7.77, 2.33], [3.27, 5.33, 10.45], [9.34, 2.68, 4.27], [12.42, 11.26, 9.91], [3.33, 11.48, 4.67], [1.71, 9.91, 9.03], [12.96, 2.86, 5.48], [7.03, 4.48, 1.36], [12.19, 6.09, 0.19], [10.63, 3.91, 2.21], [7.98, 13.15, 1.34], [11.62, 13.52, 4.34], [0.87, 8.85, 0.38], [11.91, 7.74, 10.93], [12.9, 3.85, 9.8], [9.89, 11.26, 12.21], [9.12, 5.73, 9.81], [9.85, 4.97, 7.28], [3.33, 13.84, 8.29], [9.9, 3.46, 13.01], [0.99, 5.59, 7.11]]}}, "density": {"method": "The volume that VASP's r²SCAN+rVV10 gave after the learned potential's quench.", "known_error": "It was about 4% under the measured density in 32 chalcogenide glasses and films.", "g_per_cm3": 5.13}, "thermal_conductivity": {"method": "Calculated by the harmonic theory of Allen and Feldman, in r²SCAN+rVV10 without spin, by our plane-wave PAW DFT code. That relaxed the cell's atoms again at its volume, to 0.003 eV/Å, and found its force constants by perturbation theory, at 300 eV and Γ. They were interpolated to 4×4×4 wavevectors, with the long-ranged forces of the Born charges. A mode's diffusivity sums its couplings to the others by the heat flux, and we gave that sum's delta function a Gaussian's standard deviation of 0.38 meV, which is four spacings of the lower half of the modes. The modes have Bose–Einstein statistics, and the structure is frozen at every temperature. Anharmonicity, the long free paths of sound waves, any electrons' heat and a film's interfaces are left out.", "known_error": "It usually reads low, and it failed its check on changes. For about 35 chalcogenide glasses and films at room temperature, it gave a median of about 0.75 of the measured value, and 0.6 to 1.15 for eight in ten. Most bulk selenides read about 0.7, as did Ge₂Sb₂Te₅, the best-measured film, while one laboratory's films and two Te-rich glasses mostly read high. It followed the changes among bulk Ge–Ga–Se glasses, but among like tellurides it did worse than assuming none. Other temperatures are unchecked, and many such glasses soften or crystallise below 600 K.", "at_300_k_w_per_m_k": 0.12, "along_x_y_and_z_at_300_k_w_per_m_k": [0.133, 0.124, 0.102], "by_temperature_w_per_m_k": {"100 K": 0.111, "150 K": 0.116, "200 K": 0.118, "250 K": 0.119, "300 K": 0.12, "400 K": 0.12, "500 K": 0.12, "600 K": 0.121}}, "dielectric_response": {"method": "Perturbation theory in r²SCAN+rVV10 by our DFT code, on one shifted k-point, with the ions' part from the harmonic modes at Γ. One soft mode can dominate that part in a cell.", "known_error": "These weren't checked against measurements, and defect levels in a quenched cell's gap can inflate them. In 99 chalcogenide cells the electronic constant was a median 6% above that of a method in VASP, and the static one 9%. In this cell, the program warned that the k-points may be too few for this response.", "electronic_dielectric_constant": 14.2, "static_dielectric_constant": 19.9, "mean_born_charges_e": {"As": 0.27, "Ge": 1.68, "Te": -1.11}}, "run_times": ["r²SCAN+rVV10 relaxation, perturbation theory with a field and Allen–Feldman sums in our DFT code (100 atoms): 1,025 s on 16 vCPUs (AMD EPYC)."]}